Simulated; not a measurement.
{"formula": "CdCO3", "space_group": "R-3c", "property": "the elastic constants, and the bulk, shear and Young's moduli, in a hybrid", "method": {"name": "small strains in a hybrid, starting from the crystal as relaxed in PBE0", "program": "dft", "run_in": "PBE0", "as_run": ["The DFT code strained the relaxed crystal in PBE0. Its stresses are corrected for a coarse k-mesh by runs of r²SCAN."], "by_quantity": ["bulk modulus: PBE0, Hill's mean"], "in_general": "The crystal is strained slightly along each independent direction, in the hybrid that relaxed it and its own magnetic order. Each cell's atoms are relaxed on a coarse k-mesh, and r²SCAN's change of stress on a fine one corrects for that, except in a magnetic or correlated insulator, or where a strain nearly closes r²SCAN's gap. The moduli are Hill's means at 0 K. The DFT code relaxes the crystal and each strained cell's atoms, and gives the stresses. Our own scripts combine them and fit the constants."}, "notes": ["The DFT code strained the relaxed crystal in PBE0. Its stresses are corrected for a coarse k-mesh by runs of r²SCAN."], "values": {"bulk_modulus_in_GPa": 101, "shear_modulus_in_GPa": 36, "Young's_modulus_in_GPa": 96}, "structure": {"cell": {"a": 4.938, "c": 16.481}, "sites": [["Cd", "6b", 0, 0, 0], ["C", "6a", 0, 0, 0.25], ["O", "18e", 0.2592, 0, 0.25]], "relaxed_in": "PBE0", "starting_structure": "a measured one from the Crystallography Open Database"}, "notes_on_the_results": {"notes": ["Elastic constants in GPa (atoms relaxed under strains of about 1%, x along a and y in the plane of a and b): C₁₁ = 186, C₁₂ = 94.1, C₁₃ = 74.6, C₃₃ = 105, C₄₄ = 33.7, C₁₄ = 11.8.", "A polycrystal, by Hill's mean: bulk modulus 101 GPa, shear modulus 35.9 GPa, Young's modulus 96.4 GPa, Poisson's ratio 0.34.", "Held at the hybrid's lattice and not its own, and with its atoms relaxed, r²SCAN gives a bulk modulus of 103 GPa and a shear modulus of 35.3 GPa."]}, "run_times": {"this_calculation": ["r²SCAN relaxation in a fixed cell for the elastic constants (10 atoms, 196 k-points, 3 steps): 15 s on 4 vCPUs (Intel Xeon).", "r²SCAN relaxation in a fixed cell for the elastic constants, 4 runs (10 atoms, 196 k-points): from 12 s (4 steps) to 56 s (6 steps) on 16 vCPUs, summing to 95 s.", "PBE0 relaxation in a fixed cell for the elastic constants, 4 runs (10 atoms, 25 k-points): from 23 s (3 steps) to 69 s (4 steps) on 16 vCPUs, summing to 3.0 min.", "r²SCAN single point for the elastic constants, 8 runs (10 atoms): from 3 s (25 k-points) to 8 s (196 k-points) on 4 vCPUs (Intel Xeon), summing to 44 s.", "Together these used 77 vCPU-minutes."]}}